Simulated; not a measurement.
{"formula": "Cd0.125Mg0.875GeAs2", "space_group": "I-42d", "property": "random alloy", "of": {"alloy": "Cd1-xMgxGeAs2", "x": 0.875}, "method": {"name": "r²SCAN+rVV10 on a special quasirandom cell of 96 atoms, at 0 K and without the entropy of mixing; the gap is HSE06's without spin–orbit coupling, self-consistent on one k-point, plus what a dense mesh adds in the end members, and with degenerate band edges averaged", "program": "The DFT code, and icet 4.0 for the arrangement", "known_error": "In our tests on 14 alloys of tetrahedral semiconductors, the gap (with spin–orbit coupling, where that was calculated) was on average 0.2 eV narrower than the measured one (mostly at low temperature); and six alloys' interaction parameters lay on average 0.03 eV from those fitted to phase diagrams, usually above."}, "notes": ["In our tests two codes' mixing energies differed by up to 1.3 meV per atom, which here would be 0.05 eV in the interaction parameter.", "The cell holds only 3 Cd atoms, so it is a rough stand-in for a random alloy, above all for the bowing.", "The distances are means over each shared site's 4 nearest atoms.", "Coordinates of k are in the reciprocal axes of the conventional cell."], "values": {"band_gap_eV": 1.42, "band_gap_with_spin_orbit_eV": null, "gap_type": "direct", "valence_top_at": "Γ", "conduction_bottom_at": "Γ", "gaps_to_the_conduction_edge_at_other_points_eV": {"zone-boundary point k = (0.5, 0.5, 0)": 1.74}, "bowing_at_this_x_eV": 0.18, "end_members_gaps_in_this_structure_eV": {"CdGeAs2": 0.52, "MgGeAs2": 1.57}, "mixing_energy_meV_per_atom": -0.2, "interaction_parameter_eV_per_shared_site": -0.006, "formation_energy_eV_per_atom": -0.319, "density_g_per_cm3": 4.37, "volume_Å3_per_atom": 24.48, "volume_above_vegards_law_percent": 0.0, "mean_nearest_neighbour_distances_Å": {"Cd–As": 2.64, "Mg–As": 2.61}}, "structure": {"cell": {"a": 5.949, "c": 11.067}, "sites": [[{"Cd": 0.125, "Mg": 0.875}, "4a", 0, 0, 0], ["Ge", "4b", 0, 0, 0.5], ["As", "8d", 0.2756, 0.25, 0.125]], "relaxed_in": "r²SCAN+rVV10", "starting_structure": "one between the relaxed CdGeAs2 and MgGeAs2, both begun in the structure of CdGeAs2, which is a calculated one from the Materials Project"}, "ground_state": {"method": "r²SCAN+rVV10", "program": "dft", "energy_above_hull_meV_per_atom": 11}, "notes_on_the_results": {"notes": ["The gap with spin–orbit coupling has no value, since an end member's gap in r²SCAN+rVV10 is too narrow for the coupling's change to be told. Taken as it stands, the coupling's change of −0.05 eV would give 1.37 eV.", "Among measured and predicted phases the hull is of Mg3As2 (Ia-3), GeAs (C2/m), GeAs2 (Pbam) and CdGeAs2 (I-42d), and lies 11 meV per atom below the end members in this structure, from which the mixing energy is taken.", "The structure is the supercell's average, in CdGeAs2's symmetry, and the atoms lie up to 0.05 Å from its sites. A learned potential took the relaxation's first steps, and DFT finished it.", "The formation energy is relative to hcp Mg, hcp Cd, diamond Ge and grey As."]}, "run_times": {"this_property": ["r²SCAN+rVV10 single point, 5 runs (8 atoms): from 4 s (75 k-points, light settings) to 9 s (256 k-points) on 4 vCPUs (AMD EPYC), summing to 35 s.", "r²SCAN+rVV10 relaxation (8 atoms, 200 k-points, 5 steps): 9 s on 16 vCPUs (AMD EPYC).", "r²SCAN+rVV10 single point with band energies, 3 runs (8 atoms, 147 k-points): from 8 s (bands at 3 k-points) to 13 s (bands at 70 k-points) on 4 vCPUs (AMD EPYC), summing to 30 s.", "The learned potential PET-MAD, first guess at the structure, which DFT may not use (8 atoms): 17 s on 4 vCPUs (AMD EPYC).", "r²SCAN+rVV10 single point, 4 runs (8 atoms): from 10 s (200 k-points) to 14 s (96 k-points) on 4 vCPUs (AMD EPYC), summing to 49 s.", "r²SCAN+rVV10 relaxation (8 atoms, 75 k-points, 5 steps): 11 s on 4 vCPUs (AMD EPYC).", "r²SCAN+rVV10 relaxation (96 atoms, 2×2×2 k-mesh, 4 steps): 69 s on 16 vCPUs (AMD EPYC).", "r²SCAN+rVV10 single point with band energies, 4 runs (8 atoms): from 8 s (12 k-points, bands at 4 k-points) to 14 s (75 k-points, bands at 49 k-points) on 4 vCPUs (AMD EPYC), summing to 40 s.", "r²SCAN+rVV10 single point with band energies (96 atoms, 1 k-point, bands at 3 k-points): 31 s on 16 vCPUs (AMD EPYC).", "The learned potential PET-MAD, relaxations of the shaken end members, with the choice of their supercell (96 atoms): 58 s on 4 vCPUs (AMD EPYC).", "HSE06 single point with band energies, 4 runs (8 atoms, bands at 4 k-points): from 19 s (12 k-points) to 30 s (75 k-points) on 16 vCPUs (AMD EPYC), summing to 94 s.", "icet and the learned potential PET-MAD, search for a special quasirandom structure, and its relaxation to start DFT from (96 atoms): 29 s on 4 vCPUs (AMD EPYC).", "r²SCAN+rVV10+SOC single point with band energies, 2 runs (8 atoms, 12 k-points, bands at 4 k-points): 20 to 24 s each on 4 vCPUs (AMD EPYC).", "HSE06 single point with unfolded bands (96 atoms, 1 k-point, bands at 2 k-points): 26 min on 32 vCPUs (AMD EPYC).", "Together these used 15 vCPU-hours.", "Its runs, timed or not, include those on its pure end members."]}}